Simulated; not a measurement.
{"formula": "Cs9AlO4", "space_group": "I4/mcm", "property": "phonon spectrum", "method": {"name": "harmonic phonons by finite displacements in r²SCAN+rVV10", "program": "The DFT code for the forces and phonopy 4.13 for the interpolation, with our own scripts for the force constants and sums", "known_error": "Our tests against measurement had no spectrum whose electrons changed their state."}, "notes": ["Wavevectors q are in the reciprocal axes of the conventional cell. After ≡ comes the shortest equivalent one."], "caution": "Some of these results are doubtful; see the notes after them.", "values": {"has_imaginary_modes": null, "highest_frequency_cm-1": null, "mean_frequency_cm-1": null, "zero_point_energy_meV_per_atom": null, "vibrational_entropy_J_per_K_mol_atoms": null, "isochoric_heat_capacity_J_per_K_mol_atoms": null}, "structure": {"cell": {"a": 15.541, "c": 12.261}, "sites": [["Cs", "4c", 0, 0, 0], ["Cs", "8h", 0.0808, 0.5808, 0], ["Cs", "8h", 0.3397, 0.8397, 0], ["Cs", "16j", 0.2761, 0, 0.25], ["Al", "4b", 0, 0.5, 0.25], ["O", "16l", 0.066, 0.566, 0.3364]], "relaxed_in": "r²SCAN+rVV10", "starting_structure": "a calculated one from the Materials Project"}, "ground_state": {"method": "r²SCAN+rVV10", "program": "dft", "energy_above_hull_meV_per_atom": 0, "magnetic_order": "ferromagnetic", "kind_of_order_is_decided_in_this_method": false}, "notes_on_the_results": {"notes": ["The spectrum isn't settled, since shifts of the atoms by about 0.003 Å changed the energy or the moments by more than harmonic forces allow.", "So the following numbers, which the forces give all the same, don't count as values. They may be far off, and show neither that the crystal is stable nor that it would distort. They were found by frozen waves at 2 distinct wavevectors, interpolated by phonopy from a superlattice that is at least 12 Å across. Its magnetic state has less symmetry than its space group, as has any distortion that comes with it, which can split modes, and where it makes two kinds of one named point, the softer is listed. The lowest mode is 3 cm⁻¹ at the zone-boundary point q = (0, 0, 1) ≡ (1, 0, 0).", "At Γ the optical modes are at 8, 15, 22, 22, 23, 25, 25, 27 (×2), 27, 27, 30, 31, 31, 36 (×2), 36, 36, 36, 37, 45, 48, 48, 48, 50, 50, 52, 57, 58, 60, 60, 61, 62, 63 (×2), 65, 65, 68, 68, 68, 69, 69, 71, 72, 73, 80, 80, 86, 91, 94, 99, 138, 152, 152, 156, 156, 171, 172, 177, 179, 181, 189, 190, 284, 302, 302, 303, 388, 397 (×2), 406, 406, 407, 614, 619, 637, 640, 642, 649, 652 and 660 cm⁻¹. The whole spectrum's top is 661 cm⁻¹.", "On the zone's boundary, where a wave doubles the cell, the lowest mode at each point is 3 cm⁻¹ at q = (0, 0, 1) ≡ (1, 0, 0). The softest has 98% of its kinetic energy on Cs, and moves the atoms mostly perpendicular to c. Cs moves furthest.", "With every imaginary mode taken as a real one of the same size, the sums over the zone give a mean frequency of 159 cm⁻¹, a zero-point energy of 29.5 meV per atom, and at 298 K an entropy of 48.6 and a heat capacity of 22.8 J/(K·mol of atoms). The lowest gap in the spectrum runs from 99 to 137 cm⁻¹.", "The remaining notes are on the crystal's structure and ground state.", "The magnetic order is undecided, since the lowest states are too close to rank with confidence. DFT often gives a metal weak moments that the real one lacks, so this one's may not be real.", "In its magnetic order, a distortion strains the crystal by up to 0.2% and shifts atoms by up to 0.01 Å, which is averaged out in the structure that is given."]}, "run_times": {"this_property": ["r²SCAN+rVV10 single point, 68 runs (spin-polarised): from 4.1 min (28 atoms, 32 k-points) to 17 min (56 atoms, 16 k-points) on 16 vCPUs, summing to 9.5 h.", "phonopy, phonon spectrum and thermal properties from given force constants (28 atoms): 2 s on 4 vCPUs (AMD EPYC).", "Together these used 152 vCPU-hours."]}}